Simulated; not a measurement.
{"formula": "Bi8Rh8O27", "space_group": "R3m", "property": "magnetic ground state among collinear orders", "method": {"name": "r²SCAN", "program": "dft", "known_error": "On oxides and halides that come out as metals without a U in our tests, it told rightly whether a magnet has a net moment or is an antiferromagnet in 25 of 44, and gave moments to 32 of 38 that have no magnetic order. Its competing phases and elements may have used any of our builds. Put on one zero, their energies agreed within 0.13 meV per atom in nine of ten, but about one magnetic run in fifty ended in another state."}, "notes": ["The values leave out spin–orbit coupling."], "values": {"magnetic_order": "none", "kind_of_order_is_decided_in_this_method": true, "net_moment_μB_per_formula_unit": 0.0}, "structure": {"cell": {"a": 7.223, "c": 35.349}, "sites": [["Bi", "3a", 0, 0, 0], ["Bi", "3a", 0, 0, 0.4952], ["Bi", "9b", 0.1627, 0.8373, 0.0774], ["Bi", "9b", 0.167, 0.833, 0.5805], ["Rh", "3a", 0, 0, 0.246], ["Rh", "3a", 0, 0, 0.7468], ["Rh", "9b", 0.1661, 0.8339, 0.3291], ["Rh", "9b", 0.1653, 0.8347, 0.8292], ["O", "3a", 0, 0, 0.4263], ["O", "3a", 0, 0, 0.5575], ["O", "3a", 0, 0, 0.941], ["O", "9b", 0.1365, 0.8635, 0.7743], ["O", "9b", 0.1395, 0.8605, 0.1474], ["O", "9b", 0.1394, 0.8606, 0.2739], ["O", "9b", 0.1401, 0.8599, 0.6497], ["O", "9b", 0.1913, 0.8087, 0.3856], ["O", "9b", 0.1955, 0.8045, 0.009], ["O", "9b", 0.1956, 0.8044, 0.5099], ["O", "9b", 0.1957, 0.8043, 0.8847]], "relaxed_in": "r²SCAN", "starting_structure": "a calculated one from the Materials Project"}, "ground_state": {"method": "r²SCAN", "program": "dft", "energy_above_hull_meV_per_atom": 5}, "notes_on_the_results": {"notes": ["No lower state came from starting with parallel or opposed spins. The first, coarse run had moments, which died in the relaxation."]}}